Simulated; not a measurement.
{"formula": "AgTaO3", "space_group": "Cmcm", "property": "Seebeck coefficient against doping and temperature", "of": {"carriers": "electrons"}, "method": {"name": "Boltzmann equation at a constant relaxation time, on r²SCAN's bands with spin–orbit coupling", "program": "The DFT code and BoltzTraP2 26.3.1", "known_error": "In our only tests with gaps over 1 eV in r²SCAN, on three oxides and TiCoSb, whose gaps reach 2.2 eV, it fell short of all 14 measured coefficients, typically by a third."}, "notes": ["BoltzTraP2 interpolated the bands from 368 k-points that symmetry leaves distinct, and misses further points near the edges by about 1 meV.", "Each mass is that of one parabolic band with as many electrons and the same conductivity or Seebeck coefficient.", "The values without an axis are for grains of all orientations side by side.", "While one sign of carrier conducts, the coefficient depends on how the relaxation time changes with energy, and not on its length. The second set of values has scattering in proportion to the density of states, which in doped crystals missed measurements by more, nearly always falling short, and sometimes had the wrong sign.", "The highest power factor is sought among the dopings of 10¹⁷ to 10²¹ per cm³ that give the coefficient the carriers' own sign, and leave the Fermi level within 0.5 eV of the gap.", "Doping only moves the Fermi level in the static crystal's bands, which is crude at 10²¹ per cm³. Phonon drag and polarons are left out, and whether the crystal can be so doped or so heated isn't calculated.", "The remaining notes are on the crystal's structure and ground state.", "r²SCAN puts Cu's and Ag's filled d levels too high, so such a compound's gap is typically 0.8 to 1.5 eV too narrow, and can close."], "values": {"net_doping_per_cm3": [1e+18, 1e+19, 1e+20, 1e+21], "seebeck_coefficient_microvolt_per_K": {"300 K": [-516, -324, -175, -68], "600 K": [-663, -466, -278, -115], "900 K": [-724, -526, -331, -148]}, "seebeck_coefficient_with_scattering_by_density_of_states_microvolt_per_K": {"300 K": [-413, -220, -65, -51], "600 K": [-544, -348, -172, -85], "900 K": [-632, -435, -248, -115]}, "seebeck_coefficient_by_axis_microvolt_per_K": {"a": {"300 K": [-664, -472, -289, -88], "600 K": [-748, -550, -347, -137], "900 K": [-773, -574, -374, -168]}, "b": {"300 K": [-503, -310, -159, -63], "600 K": [-645, -448, -262, -108], "900 K": [-711, -513, -319, -142]}, "c": {"300 K": [-512, -320, -167, -61], "600 K": [-650, -453, -266, -106], "900 K": [-712, -514, -319, -140]}}, "conductivity_over_relaxation_time_1e18_per_ohm_m_s": {"300 K": [0.058, 0.57, 5.4, 47], "600 K": [0.051, 0.51, 5.0, 46], "900 K": [0.047, 0.47, 4.7, 44]}, "conductivity_over_relaxation_time_by_axis_1e18_per_ohm_m_s": {"a": {"300 K": [0.0095, 0.1, 1.5, 34], "600 K": [0.023, 0.23, 2.5, 34], "900 K": [0.029, 0.29, 3.0, 34]}, "b": {"300 K": [0.084, 0.83, 7.3, 52], "600 K": [0.065, 0.64, 6.1, 50], "900 K": [0.056, 0.56, 5.5, 48]}, "c": {"300 K": [0.08, 0.79, 7.3, 55], "600 K": [0.066, 0.65, 6.3, 53], "900 K": [0.057, 0.57, 5.6, 50]}}, "fermi_level_above_the_conduction_band_bottom_eV": {"300 K": [-0.08, -0.02, 0.06, 0.2], "600 K": [-0.24, -0.12, 0.01, 0.19], "900 K": [-0.43, -0.25, -0.06, 0.17]}, "conductivity_mass_in_electron_masses": {"300 K": [0.49, 0.49, 0.52, 0.6], "600 K": [0.55, 0.55, 0.57, 0.62], "900 K": [0.59, 0.6, 0.6, 0.64]}, "seebeck_mass_in_electron_masses": {"300 K": [1.2, 1.2, 1.7, 2.3], "600 K": [1.9, 1.9, 2.0, 2.1], "900 K": [2.0, 2.0, 2.0, 2.0]}, "highest_power_factor_over_relaxation_time_1e10_W_per_m_K2_s": {"300 K": 25, "600 K": 63, "900 K": 97}, "doping_at_that_power_factor_per_cm3": {"300 K": 5e+20, "600 K": 7e+20, "900 K": 9e+20}, "seebeck_coefficient_at_that_power_factor_microvolt_per_K": {"300 K": -102, "600 K": -144, "900 K": -160}, "gap_of_these_bands_eV": 2.08}, "structure": {"cell": {"a": 7.813, "b": 7.874, "c": 7.878}, "sites": [["Ag", "4c", 0, 0.0039, 0.25], ["Ag", "4c", 0, 0.5056, 0.25], ["Ta", "8d", 0.25, 0.25, 0], ["O", "8e", 0.2136, 0, 0], ["O", "8f", 0, 0.2845, 0.0337], ["O", "8g", 0.216, 0.7445, 0.25]], "relaxed_in": "r²SCAN", "starting_structure": "a calculated one from the Open Quantum Materials Database"}, "ground_state": {"method": "r²SCAN", "program": "dft", "energy_above_hull_meV_per_atom": 0, "magnetic_order": "none"}, "notes_on_the_results": {"notes": ["The bands have a gap of 2.08 eV, against a gap of 2.16 eV without spin–orbit coupling.", "Within 0.3 eV of their bottom, the conduction bands have minima at the zone-boundary point k = (0, 1, 0) (one valley), at Γ (one valley, 0.06 eV higher), at Γ (one valley, 0.09 eV higher), at Γ (one valley, 0.13 eV higher) and further off at other points. Here k is in the reciprocal axes of the conventional cell. Valleys with a barrier of under 15 meV between them count as one."]}, "run_times": {"this_property": ["r²SCAN+SOC single point with band energies, 3 runs (20 atoms, 32 k-points): from 18 s (bands at 36 k-points) to 80 s (bands at 188 k-points) on 16 vCPUs (AMD EPYC), summing to 2.8 min.", "BoltzTraP2, band interpolation and Boltzmann transport (20 atoms, 19 bands, 368 irreducible k-points): 7 s on 4 vCPUs (AMD EPYC).", "BoltzTraP2, band interpolation and search for valleys (20 atoms, 19 bands, 368 irreducible k-points): 3 s on 4 vCPUs (AMD EPYC).", "Together these used 45 vCPU-minutes."]}}